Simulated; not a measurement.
{"formula": "RbNaMnBr4", "space_group": "P2_1/m", "property": "electric field gradients and quadrupole couplings", "method": {"name": "r²SCAN+U+rVV10 (U = 1.7 eV on Mn)", "program": "dft", "known_error": "In our tests on 74 crystals, none a known magnet or with a U, 83 quadrupole couplings lay typically 10% from the measured ones, but small ones can be far off, and in four salts with nearly degenerate d orbitals Fe's Mössbauer splittings were mostly 1.6 to 3 times too large."}, "notes": ["The gradients are for atoms at rest. Vzz is the tensor's principal value of largest size. A coupling is the size of eQVzz/h, for the isotope's tabulated quadrupole moment Q (Stone, IAEA, INDC(NDS)-0833, 2021). A site's number counts its element's sites in the structure's order.", "The gradients are those of the magnetic state, whose order, uneven filling of the orbitals or slight distortion can give a site a gradient or an asymmetry that the structure's symmetry forbids. Where it makes a site's atoms differ, the largest is given. An NQR line leaves out the hyperfine field of that order, which would split it.", "The remaining notes are on the crystal's structure and ground state.", "In our tests on five chlorides and bromides, the gap in r²SCAN with a U was up to 1.5 eV too narrow.", "r²SCAN+U+rVV10 can choose the wrong magnetic order, or give one to a crystal that really has none."], "structure": {"cell": {"a": 7.05, "b": 7.369, "c": 9.074, "beta": 107.24}, "sites": [["Rb", "2e", 0.2315, 0.25, 0.053], ["Na", "2e", 0.2201, 0.25, 0.5556], ["Mn", "2e", 0.7692, 0.25, 0.6714], ["Br", "2e", 0.5343, 0.25, 0.408], ["Br", "2e", 0.5888, 0.25, 0.8698], ["Br", "4f", -0.0157, 0.4937, 0.28]], "relaxed_in": "r²SCAN+U+rVV10 (U = 1.7 eV on Mn)", "starting_structure": "a calculated one, made by putting other elements into a structure from the Materials Project or the Crystallography Open Database and relaxing it with the learned potential PET-OMat"}, "values": {"sites": {"Rb": {"Vzz_1e21_V_per_m2": -2.62, "asymmetry": 0.06, "isotope": "87Rb", "quadrupole_coupling_size_MHz": 8.46, "highest_NQR_line_MHz": 4.23}, "Na": {"Vzz_1e21_V_per_m2": -0.58, "asymmetry": 0.11, "isotope": "23Na", "quadrupole_coupling_size_MHz": 1.47, "highest_NQR_line_MHz": 0.734}, "Mn": {"Vzz_1e21_V_per_m2": 1.65, "asymmetry": 0.8, "isotope": "55Mn", "quadrupole_coupling_size_MHz": 13.1, "highest_NQR_line_MHz": 3.59}, "Br1": {"Vzz_1e21_V_per_m2": 14.5, "asymmetry": 0.24, "Vzz_axis": "towards a neighbouring Mn", "isotope": "79Br", "quadrupole_coupling_size_MHz": 108, "highest_NQR_line_MHz": 54.7}, "Br2": {"Vzz_1e21_V_per_m2": 13.4, "asymmetry": 0.17, "Vzz_axis": "towards a neighbouring Mn", "isotope": "79Br", "quadrupole_coupling_size_MHz": 99.8, "highest_NQR_line_MHz": 50.1}, "Br3": {"Vzz_1e21_V_per_m2": 10.1, "asymmetry": 0.21, "Vzz_axis": "towards a neighbouring Mn", "isotope": "79Br", "quadrupole_coupling_size_MHz": 75.6, "highest_NQR_line_MHz": 38.1}}}, "ground_state": {"method": "r²SCAN+U+rVV10", "program": "dft", "energy_above_hull_meV_per_atom": 60, "magnetic_order": "antiferromagnetic"}, "notes_on_the_results": {"notes": ["By Löwdin's projections, Br1's p orbital along the axis of Vzz holds 1.81 electrons, and the two across it 1.93 each on average; Br2's p orbital along the axis of Vzz holds 1.82 electrons, and the two across it 1.93 each on average; Br3's p orbital along the axis of Vzz holds 1.83 electrons, and the two across it 1.92 each on average. These counts move charge from anions to cations, so they compare only between sites with like neighbours, and to about 0.03 electron. In our tests an imbalance of under 0.2 electron followed the gradient poorly."]}, "run_times": {"this_property": ["r²SCAN+U+rVV10 single point with electric field gradients (14 atoms, 90 k-points, spin-polarised): 38 s on 16 vCPUs (AMD EPYC).", "r²SCAN+U+rVV10 single point (14 atoms, 90 k-points, spin-polarised): 50 s on 16 vCPUs (Intel Xeon).", "Together these used 23 vCPU-minutes."]}}